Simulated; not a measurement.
{"formula": "Ba3CaNb2O9", "space_group": "P-3m1", "property": "electric field gradients and quadrupole couplings", "method": {"name": "r²SCAN", "program": "dft", "known_error": "In our tests on 74 crystals, 83 quadrupole couplings of various elements lay typically 10% from the measured ones, and within 25% four times in five, though small ones can be far off."}, "notes": ["The gradients are for atoms at rest. Vzz is the tensor's principal value of largest size. A coupling is the size of eQVzz/h, for the isotope's tabulated quadrupole moment Q (Stone, IAEA, INDC(NDS)-0833, 2021). A site's number counts its element's sites in the structure's order.", "The remaining notes are on the crystal's structure and ground state.", "In a wide-gap oxide of Ti, V, Nb, Ta, Mo or W, the gap in r²SCAN is typically 0 to 15% below the measured edge of absorption, by our tests."], "values": {"sites": {"Ba1": {"Vzz_1e21_V_per_m2": 0.91, "asymmetry": 0.0, "isotope": "137Ba", "quadrupole_coupling_size_MHz": 5.19, "highest_NQR_line_MHz": 2.59}, "Ba2": {"Vzz_1e21_V_per_m2": 0.59, "asymmetry": 0.0, "isotope": "137Ba", "quadrupole_coupling_size_MHz": 3.38, "highest_NQR_line_MHz": 1.69}, "Ca": {"Vzz_1e21_V_per_m2": -1.25, "asymmetry": 0.0, "isotope": "43Ca", "quadrupole_coupling_size_MHz": 1.24, "highest_NQR_line_MHz": 0.265}, "Nb": {"Vzz_1e21_V_per_m2": 1.46, "asymmetry": 0.0, "Vzz_axis": "along c", "isotope": "93Nb", "quadrupole_coupling_size_MHz": 11.3, "highest_NQR_line_MHz": 1.88}, "O1": {"Vzz_1e21_V_per_m2": 1.66, "asymmetry": 0.07, "isotope": "17O", "quadrupole_coupling_size_MHz": 1.03, "highest_NQR_line_MHz": 0.308}, "O2": {"Vzz_1e21_V_per_m2": -1.61, "asymmetry": 0.04, "isotope": "17O", "quadrupole_coupling_size_MHz": 0.998, "highest_NQR_line_MHz": 0.299}}}, "structure": {"cell": {"a": 5.913, "c": 7.303}, "sites": [["Ba", "1a", 0, 0, 0], ["Ba", "2d", "1/3", "2/3", 0.3271], ["Ca", "1b", 0, 0, 0.5], ["Nb", "2d", "1/3", "2/3", 0.8295], ["O", "3e", 0.5, 0, 0], ["O", "6i", 0.177, 0.823, 0.6867]], "relaxed_in": "r²SCAN", "starting_structure": "a calculated one from the Materials Project"}, "ground_state": {"method": "r²SCAN", "program": "dft", "energy_above_hull_meV_per_atom": 0, "magnetic_order": "none"}, "notes_on_the_results": {"notes": ["By Löwdin's projections, Nb's d orbitals hold 3.08 electrons, and dxy + dx²−y² − (dxz + dyz)/2 − dz² is +0.02, with z along the axis of Vzz. These counts move charge from anions to cations, so they compare only between sites with like neighbours, and to about 0.03 electron. A positive imbalance makes Vzz more positive, but uneven p orbitals, which aren't counted, often outweigh it."]}, "run_times": {"this_property": ["r²SCAN single point with electric field gradients (15 atoms, 240 k-points): 8 s on 4 vCPUs (AMD EPYC).", "r²SCAN single point (15 atoms, 240 k-points): 16 s on 4 vCPUs (AMD EPYC).", "Together these used 96 vCPU-seconds."]}}